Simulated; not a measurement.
{"formula": "MgAl2S4", "space_group": "Pnma", "property": "point defect", "of": {"defect": "Li on Mg's site"}, "method": {"name": "HSE06 supercell at one k-point, with the atoms held where r²SCAN left them after a search in PBEsol, and corrected for its size", "program": "VASP 6.6.1, with our DFT code for the band gap and the permittivities, and pydefect 0.10.1 for the correction", "known_error": "Only two deep acceptors' levels were checked, which were 0.06 and 0.13 eV deeper than measured; it binds localised holes less deeply than our study in r²SCAN, by up to 2 eV in the widest gaps."}, "notes": ["Charges from +3 to −1 were calculated, in a supercell of 112 atoms whose images lie 13.9 Å apart. There, at one mean-value k-point, away from Γ, VASP relaxed 14 defect structures with PBEsol, and then, with r²SCAN, the best at each charge that the defect held. A relaxation stops, often at its first step in the second functional, once it is predicted to gain under 4 meV more in the first or 8 meV in the second, and that gain is counted. One that runs out of steps may have up to 50 meV left. The size correction (after Kumagai and Oba) uses a static permittivity of 9.3 to 10.1 by axis.", "This Li has no valence electron left to give once the defect's charge is −1, so at +1 the further holes are on the host's atoms. Only the nearest neighbours are listed, so longer bonds may be left out.", "The remaining notes are on the crystal's structure and ground state.", "The gap in r²SCAN is typically 20 to 30% too narrow, by our tests."], "caution": "Some of these results are doubtful; see the notes after them.", "structure": {"cell": {"a": 12.549, "b": 7.234, "c": 5.925}, "sites": [["Mg", "4c", 0.2347, 0.25, 0.4979], ["Al", "4a", 0, 0, 0], ["Al", "4c", 0.4149, 0.25, 0.91], ["S", "4c", 0.0739, 0.25, 0.7711], ["S", "4c", 0.4158, 0.25, 0.2868], ["S", "8d", 0.158, 0.5048, 0.2396]], "relaxed_in": "r²SCAN", "starting_structure": "a measured one from the Crystallography Open Database"}, "values": {"host_band_gap_eV": 4.06, "stable_charges": null, "transition_levels": [{"charges": "+1/-1", "above_valence_band_eV": null, "below_conduction_band_eV": null}]}, "ground_state": {"method": "r²SCAN", "program": "our DFT code", "energy_above_hull_meV_per_atom": 0, "magnetic_order": "none"}, "notes_on_the_results": {"notes": ["VASP then ran HSE06 on three of the defect's structures and on the perfect cell, with the atoms held. Those are the states that were stable in r²SCAN or might become so, and the hybrid hasn't tested any other charge. The valence-band top is the perfect cell's highest level, moved by r²SCAN's step from its k-point to the true top, and the gap of 4.1 eV is HSE06's by our DFT code.", "As the Fermi level rises through the gap, the defect's charge seems to go from +1 to −1. (+1/−1) isn't settled: at a charge of 0, the study in r²SCAN, with self-interaction taken out, traps its hole, and the hybrid binds it less than that study does, and by under 0.6 eV if at all, on a structure from that study. Whatever that state's energy, the charges +1 and −1 cross 0.59 eV above the valence-band top and 3.47 eV below the conduction-band bottom, so the acceptor level is at least that deep. The charge of +1 may not be stable at all, since the state at a charge of 0 may lie lower.", "Counting from the valence-band top, the study from r²SCAN's energies, in the same gap, has (+1/0) unsettled at 0.21 eV; (0/−1) at 0.89 eV. That study's energy at a charge of 0 isn't plain r²SCAN's, whose self-interaction tends to spread a carrier. The trapped hole's energy is taken from its orbital, as calculated in the same structure without that carrier.", "At a charge of −1, it has 6 S at 2.58 to 2.68 Å, where Mg had 6 S at 2.58 to 2.65 Å. At a charge of +1, it has 6 S at 2.43 to 2.71 Å, where Mg had 6 S at 2.58 to 2.65 Å, and 2 S atoms have moved 0.8 Å off their sites, and two S have formed a bond of 2.11 Å.", "With self-interaction taken out, the study in r²SCAN traps a hole 0.89 eV from the valence-band top, at a charge of 0. Methods can differ by half an eV or more on such a carrier, even on one structure.", "These further numbers aren't settled. A state at a charge of 0 isn't counted, since a carrier is bound less than in r²SCAN with its self-interaction taken out. If it is counted, then by HSE06's own states, at +1, 0 and −1, the metastable (0/−1) lies 0.52 eV above the valence-band top.", "HSE06 often makes so wide a gap too narrow, by a few tenths of an eV or, in the widest, by over 2 eV, so levels may lie further from one edge or both than is given, and one just inside the true gap may be missed.", "The remaining notes are on the crystal's structure and ground state.", "Only estimates put some other structures of this formula higher, so one may still be lower. They rest on stored DFT results in ABINIT's r²SCAN, shifted by a fit to the scale of our DFT code's r²SCAN. Only the shift depends on structures that a learned potential relaxed."]}, "run_times": {"this_property": ["Our DFT code, r²SCAN single point (28 atoms, 16 k-points): 13 s on 4 vCPUs (AMD EPYC).", "Our DFT code, HSE06 single point with band energies (28 atoms, 18 k-points, bands at 4 k-points): 3.2 min on 16 vCPUs (AMD EPYC).", "Our DFT code, r²SCAN single point with band energies (28 atoms, 40 k-points, bands at 4 k-points): 18 s on 4 vCPUs (AMD EPYC).", "Our DFT code, r²SCAN DFPT Γ-point phonons, permittivity and Born charges with their ground state (28 atoms, 16 k-points, further k-points of its own for the field's response): 67 s on 16 vCPUs (AMD EPYC).", "pydefect, finite-size charge corrections, 21 runs: 2 to 4 s each on 4 vCPUs, summing to 51 s.", "Its runs, timed or not, include those on the perfect crystal, and the semilocal search for the defect's structures."]}}